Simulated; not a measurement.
{"formula": "NiRh2Se4", "space_group": "C2/m", "property": "band gap", "method": {"name": "HSE06, without phonons or spin–orbit coupling", "program": "dft", "known_error": "In our tests on 44 magnetic insulators of 3d metals, HSE06 missed the measured gap, mostly an edge of absorption, by 0.7 eV on average, and was usually too wide."}, "notes": ["Whether the gap is direct is judged in the zone of the magnetic cell, which is twice as large as the crystal's primitive cell and folds its bands.", "HSE06 can open a false gap in a magnetic chalcogenide, pnictide or intermetallic compound of V, Cr, Fe, Co or Ni that is really a metal, or make a real gap far too wide: in one of our tests three times the measured one.", "The remaining notes are on the crystal's structure and ground state.", "A real form can lie above another if it is made at high pressure or temperature. DFT can also misrank two forms, as r²SCAN puts rutile above anatase, and hcp Co above bcc.", "Without a U, r²SCAN can turn an insulating sulfide or selenide with moments into a metal, as r²SCAN did GaV₄S₈ in our tests, though most such metals had no gap in HSE06 either.", "r²SCAN can give a metal moments that are too large, or that the real one lacks, and can choose the wrong order."], "caution": "The crystal's structure or ground state is in some doubt; see the notes after the results.", "values": {"band_gap_eV": 0.11, "gap_type": "indirect", "least_direct_gap_eV": 0.7}, "structure": {"cell": {"a": 12.594, "b": 3.684, "c": 6.402, "beta": 119.88}, "sites": [["Ni", "2a", 0, 0, 0], ["Rh", "4i", 0.2603, 0, 0.2732], ["Se", "4i", 0.1262, 0, 0.4542], ["Se", "4i", 0.3699, 0, 0.0309]], "relaxed_in": "r²SCAN", "starting_structure": "a measured one from the Crystallography Open Database"}, "ground_state": {"method": "r²SCAN", "program": "dft", "energy_above_hull_meV_per_atom": 49, "band_gap_eV": 0.0, "magnetic_order": "antiferromagnetic"}, "notes_on_the_results": {"notes": ["The remaining notes are on the crystal's structure and ground state.", "The crystal lies 49 meV per atom above another structure of this formula, one built by analogy with a form of NiRh₂S₄, in space group Fd-3m.", "A non-collinear magnetic order, of which none was calculated, is likely to be lower."]}, "run_times": {"this_property": ["HSE06 single point with band energies, 2 runs (14 atoms, 72 k-points, spin-polarised): 15 min (bands at 5 k-points) and 20 min (bands at 10 k-points) on 16 vCPUs (AMD EPYC).", "HSE06 single point with band energies (14 atoms, 72 k-points, bands at 10 k-points, spin-polarised): 6.4 min on 32 vCPUs (AMD EPYC).", "PBEsol+U single point, 2 runs (14 atoms, 12 k-points, spin-polarised): 23 to 28 s each on 4 vCPUs (Intel Xeon).", "PBEsol+U search for the lowest filling of the orbitals (14 atoms, 12 k-points, spin-polarised, light settings): 37 s on 4 vCPUs (Intel Xeon).", "Together these used 13 vCPU-hours."]}}